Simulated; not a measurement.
{"formula": "NaBa3Ir2O9", "space_group": "P6_3/mmc", "property": "effective masses", "method": {"name": "r²SCAN without spin–orbit coupling or phonons, as the bare bands' conductivity masses, averaged over each edge's carriers at 300 K", "program": "The DFT code and BoltzTraP2 26.3.1"}, "notes": ["A carrier's mass is the harmonic mean over directions.", "The distance to the next band is the least at one k-point, among the states within 0.1 eV of the edge.", "Spin–orbit coupling on its heavy atoms can change the masses markedly.", "The moments are held in their order, which a real crystal may have lost at 300 K. Another order, even of nearly the same energy, can halve or double a heavy mass.", "The remaining notes are on the crystal's structure and ground state.", "The ground state's two gaps alone don't show whether spin–orbit coupling has inverted the bands.", "With spin–orbit coupling a gap in r²SCAN is usually too narrow, unless the bands are inverted, so it needn't be nearer the real one than the gap without.", "The magnetic orders were compared without spin–orbit coupling, which is strong on Ir, and can change which is lowest.", "r²SCAN can choose the wrong magnetic order, or give one to a crystal that really has none."], "caution": "Some of these results are doubtful; see the notes after them.", "values": {"electron_mass_mₑ": 10, "electron_masses_by_direction_mₑ": {"in the ab plane": 7.4, "along c": 47}, "electron_density_of_states_mass_mₑ": 12, "effective_density_of_conduction_states_at_300_K_per_cm3": 1e+21, "conduction_bottom_at": "L", "distance_to_the_next_conduction_band_of_its_spin_eV": 0.0, "hole_mass_mₑ": 4.2, "hole_masses_by_direction_mₑ": {"in the ab plane": 3.1, "along c": 15}, "hole_density_of_states_mass_mₑ": 4.7, "effective_density_of_valence_states_at_300_K_per_cm3": 2.6e+20, "valence_top_at": "K", "distance_to_the_next_valence_band_of_its_spin_eV": 0.16}, "structure": {"cell": {"a": 5.9, "c": 14.39}, "sites": [["Na", "2a", 0, 0, 0], ["Ba", "2b", 0, 0, 0.25], ["Ba", "4f", "1/3", "2/3", 0.0888], ["Ir", "4f", "1/3", "2/3", 0.6594], ["O", "6h", 0.5111, 0.0222, 0.25], ["O", "12k", 0.1784, 0.3568, 0.5894]], "relaxed_in": "r²SCAN", "starting_structure": "a calculated one from the Materials Project"}, "ground_state": {"method": "r²SCAN", "program": "dft", "energy_above_hull_meV_per_atom": 0, "magnetic_order": "antiferromagnetic"}, "notes_on_the_results": {"notes": ["HSE06 puts the conduction bottom at M, so the electrons' masses may differ from these.", "The gap of these bands, 0.33 eV, is well under HSE06's, 1.06, but HSE06 can overstate the gaps of such compounds, so either may be the nearer.", "The real crystal may be a metal, without these band edges.", "The remaining notes are on the crystal's structure and ground state.", "The crystal's relaxation began in space group C2/c with 30 atoms in the primitive cell, and ended within 0.03 Å of the higher symmetry of space group P6_3/mmc.", "Against the structure on which the magnetic orders were first compared, the lowest one's relaxation shifts atoms by up to 0.06 Å.", "Without a U, the gap in r²SCAN of a compound with moments on an open d shell can be several times too narrow."], "on_the_method": {"known_error": "We have no test on magnets or on bands as narrow as its electrons' and holes', whose masses depend strongly on the functional, and whose real carriers often hop as small polarons."}}, "run_times": {"this_property": ["r²SCAN single point with band energies, 6 runs (30 atoms, 96 k-points, spin-polarised): from 42 s (bands at 1 k-point) to 4.7 min (bands at 320 k-points) on 16 vCPUs (AMD EPYC), summing to 15 min.", "BoltzTraP2, band interpolation and Boltzmann transport (30 atoms, 14 bands, 275 irreducible k-points): 5 s on 4 vCPUs (AMD EPYC).", "Together these used 4.0 vCPU-hours."]}}